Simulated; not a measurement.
{"formula": "Na2Mn(SO4)2·2H2O", "space_group": "P2_1/c", "property": "orbital make-up of the electronic states", "method": {"name": "r²SCAN+U (U = 1.7 eV on Mn), with Löwdin's projections of the states", "program": "our DFT code", "known_error": "In our tests on eleven compounds of Cr to Ni, VASP's U, which acts on other orbitals than our DFT code's, gave the d states 1 to 9 points more of the valence edge, in one made the lowest empty state another band's, and moved the d states' centre up by up to 0.4 eV and the anion's p down by up to 0.6 in the five where those were compared, while another choice of orbitals often changes a share by 10 to 60% of itself."}, "notes": ["Our DFT code projects the states on free atoms' orbitals, made orthogonal by Löwdin's method, and our own script averages over energy, so counts and shares are approximate.", "A shell's centre is the mean energy of the middle 80% of its filled states, over all its element's atoms, and its marks are the means around their 10% and 90% points. Its count includes its share of the bonds, so a formally empty shell has one too.", "What a shell has below the lowest energy that is counted, as in the 2s bands of N, O and F, is left out, so its count can be short.", "Energies are from the valence-band top, and states are counted down to −12 eV. A shell may have gaps between its marks, so its centre is a mean and needn't be a level. Weight in a distant band can pull a mark far out, and the centre too.", "The U lowers the filled states of the shell that it acts on and raises the empty ones, so these figures depend on its size.", "The shares of the highest filled and the lowest empty state are means over any states that are degenerate with them. Those within 0.3 eV can differ, since a flatter band nearby can outweigh that state.", "The remaining notes are on the crystal's structure and ground state.", "In our tests on oxides of divalent Mn or Ni, the gap in r²SCAN with a U was mostly too narrow, by up to 1.8 eV.", "r²SCAN+U can choose the wrong magnetic order, or give one to a crystal that really has none."], "caution": "Some of these results are doubtful; see the notes after them.", "values": {"filled_shells": {"Mn 3d": {"electrons_per_atom": 5.2, "centre_eV": -1.97, "lower_mark_eV": -4.8, "upper_mark_eV": -0.2}, "H 1s": {"electrons_per_atom": 0.4, "centre_eV": -8.16, "lower_mark_eV": -9.5, "upper_mark_eV": -5.6}, "S 3p": {"electrons_per_atom": 1.2, "centre_eV": -7.05, "lower_mark_eV": -7.9, "upper_mark_eV": -4.7}, "O 2p": {"electrons_per_atom": 5.0, "centre_eV": -4.05, "lower_mark_eV": -8.0, "upper_mark_eV": -1.5}}, "shares_within_0.3_eV_of_the_valence_band_top_percent": {"Mn 3d": 57, "O 2p": 38, "the rest": 4}, "shares_within_0.3_eV_of_the_conduction_band_bottom_percent": {"Mn 3d": 14, "H 1s": 5, "O 2p": 4, "the rest": 76}, "shares_of_the_highest_filled_state_percent": {"Mn 3d": 56, "O 2p": 39, "the rest": 4}, "shares_of_the_lowest_empty_state_percent": {"H 1s": 6, "Mn 3d": 4, "O 2p": 2, "the rest": 88}}, "structure": {"cell": {"a": 5.768, "b": 12.93, "c": 5.507, "beta": 106.35}, "sites": [["Na", "4e", 0.421, 0.119, 0.7438], ["Mn", "2a", 0, 0, 0], ["H", "4e", 0.0924, 0.2071, -0.0041], ["H", "4e", 0.3195, 0.1571, 0.1842], ["S", "4e", 0.2302, 0.6177, 0.074], ["O", "4e", 0.006, 0.1685, 0.4848], ["O", "4e", 0.1906, 0.1436, 0.0269], ["O", "4e", 0.2368, 0.5421, 0.8702], ["O", "4e", 0.2776, 0.5596, 0.318], ["O", "4e", 0.4277, 0.693, 0.0912]], "relaxed_in": "r²SCAN+U (U = 1.7 eV on Mn)", "starting_structure": "a measured one from the Crystallography Open Database"}, "ground_state": {"method": "r²SCAN+U", "program": "our DFT code", "energy_above_hull_meV_per_atom": 0, "magnetic_order": "antiferromagnetic"}, "notes_on_the_results": {"notes": ["The rest of the states lies in shells that aren't named, such as most elements' outer s, or in no orbital, as between the atoms. At the conduction-band bottom it is so large that the named shells are a poor description. Most metals' empty p shells aren't projected on, so their neighbours' counts and shares take in part of that weight."]}, "run_times": {"this_property": ["Our DFT code, r²SCAN+U single point with density of states (76 atoms, 45 k-points, 300-point k-mesh for the density of states, spin-polarised): 19 min on 16 vCPUs (AMD EPYC)."]}}